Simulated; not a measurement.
{"formula": "KFe2As2", "space_group": "I4/mmm", "property": "magnetocrystalline anisotropy and orbital moments", "method": {"name": "r²SCAN with spin–orbit coupling, by second variation with a local stand-in for r²SCAN's exchange–correlation kernel in the spins' response", "program": "dft", "known_error": "On insulators with first-row d³ or high-spin d⁵ ions in our tests, it missed the measured anisotropy by up to 0.35 meV per magnetic atom."}, "notes": ["The finest k-mesh has 384 points, with 232 empty bands and a smearing of 0.05 eV.", "The remaining notes are on the crystal's structure and ground state.", "In square sheets of Fe in tetrahedra, r²SCAN gives moments that are too large, and often a gap. Real crystals with such sheets are mostly metals, with smaller moments or, as in FeSe and LiFeAs, no magnetic order.", "r²SCAN can choose the wrong magnetic order, or give one to a crystal that really has none."], "caution": "Some of these results are doubtful; see the notes after them.", "structure": {"cell": {"a": 3.928, "c": 14.02}, "sites": [["K", "2a", 0, 0, 0], ["Fe", "4d", 0, 0.5, 0.25], ["As", "4e", 0, 0, 0.3516]], "relaxed_in": "r²SCAN", "starting_structure": "a calculated one from the Materials Project"}, "values": {"anisotropy_constant_MJ_per_m3": null}, "ground_state": {"method": "r²SCAN", "program": "dft", "energy_above_hull_meV_per_atom": 0, "magnetic_order": "antiferromagnetic"}, "notes_on_the_results": {"notes": ["None of the figures below is given as a value, since r²SCAN gives its sheets of Fe a gap and moments that are probably false, and with those it orders FeTe at ten times its measured temperature.", "Spin–orbit coupling is added to the collinear state by second variation. In r²SCAN the spin moments within atomic spheres are Fe ±2.94 μB. Without spin–orbit coupling, and on a rough k-mesh, the gap is about 0.1 eV.", "The easiest direction comes out as c. Spins along [110] cost 0.111 meV per magnetic atom more, and along [1 −1 0], the hardest, 0.170. The barrier between the first two is K = 0.330 MJ/m³, to within about 0.002 from the k-points and their smearing. In our tests on insulators semilocal functionals have missed by as much as this K, so which direction is easiest is in some doubt. The order has less symmetry than the crystal, and this is for the domain whose spins are reversed by the shortest step along [1 −1 0] and kept by that along [110].", "In meV per magnetic atom, the energy along [110] less that along c is made of +0.041 from spin–orbit coupling in second variation and +0.070 from the dipolar fields of every atom's moment, an anion's too (without a sample's shape). Half the change in each element's spin–orbit energy is K −0.001, Fe +0.006, As +0.039. That splits what two elements cause together equally between them, and would add up to the first part if second order were exact.", "Orbital moments within atomic spheres, in second variation, with the spins along c and then along [110], and positive where parallel to the atom's spin: Fe 0.055 and 0.058 μB.", "In the calculated order, spins are opposed in 3/4 of the Fe–Fe pairs at 2.78 Å and in half at 3.93 Å. The real crystal's pattern can be another.", "The remaining notes are on the crystal's structure and ground state.", "In its magnetic order, a distortion strains the crystal by up to 1.7% and shifts atoms by up to 0.06 Å, which is averaged out in the structure that is given."]}, "run_times": {"this_property": ["r²SCAN single point with force-theorem magnetic anisotropy, 2 runs (20 atoms, 48 k-points, spin-polarised): 66 s and 3.9 min (384-point k-mesh for the non-self-consistent bands) on 16 vCPUs (AMD EPYC).", "pymatgen, Ewald sums of magnetic dipoles: 1 s on 4 vCPUs (AMD EPYC).", "Together these used 80 vCPU-minutes."]}}